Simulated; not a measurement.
{"formula": "PrRu2P2", "space_group": "I4/mmm", "property": "orbital make-up of the electronic states", "method": {"name": "r²SCAN, with Löwdin's projections of the states", "program": "our DFT code", "known_error": "In our tests on 61 crystals, our DFT code and VASP agreed within 0.05 eV on a centre and 1 point on a share nine times in ten, but another choice of orbitals often changes a share by 10 to 60% of itself, and typically moves a centre by 0.1 eV, or by 0.3 for an early metal's d and 0.7 for a metal's p."}, "notes": ["Our DFT code projects the states on free atoms' orbitals, made orthogonal by Löwdin's method, and our own script averages over energy, so counts and shares are approximate.", "A shell's centre is the mean energy of the middle 80% of its filled states, over all its element's atoms, and its marks are the means around their 10% and 90% points. Its count includes its share of the bonds, so a formally empty shell has one too.", "Energies are from the Fermi level, and states are counted down to −12 eV, or −17 for Pr 5d and P 3p. A shell may have gaps between its marks, so its centre is a mean and needn't be a level. Weight in a distant band can pull a mark far out, and the centre too.", "Densities of states are of both spins, and are converged to about 5%, except beside narrow peaks and in dips. Those at the Fermi level are averaged over about 0.1 eV, so beside a steep edge they take in its tail.", "The rest of the states lies in shells that aren't named, such as most elements' outer s, or in no orbital, as between the atoms. Most metals' empty p shells aren't projected on, so their neighbours' counts and shares take in part of that weight.", "The d shell of Pr is wide enough to take in part of the neighbours' states, so its weight in the filled states and at the Fermi level can be too high.", "The remaining notes are on the crystal's structure and ground state.", "Pr is calculated as trivalent, with its 4f electrons held in the core, so their moment and levels are left out. Its PAW file is pslibrary's, regenerated with an added f projector that was set by agreement with VASP."], "structure": {"cell": {"a": 4.025, "c": 10.658}, "sites": [["Pr", "2a", 0, 0, 0], ["Ru", "4d", 0, 0.5, 0.25], ["P", "4e", 0, 0, 0.3582]], "relaxed_in": "r²SCAN", "starting_structure": "a calculated one from the Materials Project"}, "values": {"filled_shells": {"Pr 5d": {"electrons_per_atom": 2.2, "centre_eV": -2.99, "lower_mark_eV": null, "upper_mark_eV": -0.4}, "Ru 4d": {"electrons_per_atom": 7.4, "centre_eV": -3.21, "lower_mark_eV": -6.0, "upper_mark_eV": -1.1}, "P 3p": {"electrons_per_atom": 3.4, "centre_eV": -4.96, "lower_mark_eV": -6.6, "upper_mark_eV": -2.1}}, "states_at_the_fermi_level_per_eV_per_atom": 0.39, "mean_states_per_eV_per_atom_in_ranges_from_the_fermi_level": {"−1.5 to 0 eV": 0.57, "−0.3 to 0 eV": 0.43, "0 to 0.3 eV": 0.4, "0 to 1.5 eV": 0.59}, "shares_at_the_fermi_level_percent": {"Ru 4d": 40, "Pr 5d": 26, "P 3p": 21, "the rest": 13}, "states_at_the_fermi_level_per_eV_per_atom_of_its_element": {"Pr 5d": 0.5, "Ru 4d": 0.39, "P 3p": 0.2}}, "ground_state": {"method": "r²SCAN", "program": "our DFT code", "energy_above_hull_meV_per_atom": 0, "magnetic_order_without_4f_moments": "none"}, "notes_on_the_results": {"notes": ["Part of Pr 5d lies far down, among the s bands, which pull its lower mark down to −8.5 eV, so that isn't given as a value.", "Within 1.5 eV of the Fermi level the density of states, per eV and atom and averaged over about 0.1 eV, is highest (1.14) at +1.45 eV. Within 1.5 eV of the Fermi level it is lowest (0.33) at −0.70 eV."]}, "run_times": {"this_property": ["Our DFT code, r²SCAN single point with density of states (5 atoms, 10×10×10 k-mesh, 17×17×17 k-mesh for the density of states): 24 s on 4 vCPUs (AMD EPYC)."]}}